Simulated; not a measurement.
{"formula": "K2Hg3IrO6", "space_group": "C2/m", "property": "plasma frequency and Fermi velocity", "method": {"name": "r²SCAN", "program": "The DFT code and BoltzTraP2 26.3.1", "known_error": "In our tests on 28 metals, its plasma frequencies missed the measured ones by 13% in the median and were mostly too high, most of all in the magnets Fe and FeSn, at 1.7 and 2.6 times the measured."}, "notes": ["These are the figures of the magnetic order that is given, and can change much with that order.", "The remaining notes are on the crystal's structure and ground state.", "The ground state's band edges weren't searched for again with spin–orbit coupling, so its gap with that may be too wide. The ground state's two gaps alone don't show whether spin–orbit coupling has inverted the bands.", "Without a U, r²SCAN can turn an insulating oxide or halide with moments into a metal.", "The magnetic orders were compared without spin–orbit coupling, which is strong on Ir, and can change which is lowest.", "r²SCAN can give a metal moments that are too large, or that the real one lacks, and can choose the wrong order."], "caution": "Some of these results are doubtful; see the notes after them.", "structure": {"cell": {"a": 6.017, "b": 11.289, "c": 5.867, "beta": 108.61}, "sites": [["K", "4g", 0, 0.176, 0], ["Hg", "2c", 0, 0, 0.5], ["Hg", "4h", 0, 0.3586, 0.5], ["Ir", "2b", 0, 0.5, 0], ["O", "4i", 0.2838, 0, 0.1817], ["O", "8j", 0.1892, 0.3805, 0.2348]], "relaxed_in": "r²SCAN", "starting_structure": "a calculated one from the Alexandria database"}, "values": {"plasma_frequency_eV": null, "rms_fermi_velocity_1e5_m_per_s": null, "resistivity_times_mean_free_path_1e-16_ohm_m2": null}, "ground_state": {"method": "r²SCAN", "program": "dft", "energy_above_hull_meV_per_atom": 71, "magnetic_order": "antiferromagnetic"}, "notes_on_the_results": {"notes": ["The sums over the Fermi surface are at 300 K, without spin–orbit coupling. The plasma frequency is Drude's, unscreened. All electrons are taken to have one mean free path λ, which isn't calculated. Correlations that make electrons heavier are left out. The figures below failed a check, so they are only a guide, and aren't given as values.", "The plasma frequency is 2.22 eV along c, 0.19 along b and 0.11 normal to the bc plane, with a root mean square of 1.29. The root-mean-square velocity is 3.26 × 10⁵ m/s. On their own k-mesh, these sums have 0.094 states per eV and atom at the Fermi level.", "The resistivity times λ is 38.0 × 10⁻¹⁶ Ω m² along c, 2200 along b and 5900 normal to the bc plane, with a harmonic mean of 111. A product of over 999 isn't given as a value, since it is only rough, and the k-mesh's noise can make it far too low.", "These figures aren't settled: between the two densest k-meshes that were used, the lowest, the middle and the highest plasma frequency differ by 0.01, 0.04 and 0.23 eV, and their root mean square by 11%.", "A plasma frequency under 0.2 eV may be mostly the k-mesh's noise.", "These figures fail our check of the slopes at some points, where the interpolated ones are about 7% too shallow."]}, "run_times": {"this_property": ["r²SCAN single point with band energies, 45 runs (24 atoms, 288 k-points, spin-polarised): from 2.6 min (bands at 320 k-points) to 6.9 min (bands at 628 k-points) on 16 vCPUs, summing to 3.0 h.", "BoltzTraP2, band interpolation and Boltzmann transport, 4 runs (24 atoms, 10 bands): from 2 s (114 irreducible k-points) to 17 s (2,114 irreducible k-points) on 4 vCPUs, summing to 27 s.", "BoltzTraP2, band interpolation and Boltzmann transport, 2 runs (24 atoms, 10 bands): 81 s (6,511 irreducible k-points) and 8.0 min (13,202 irreducible k-points) on 32 vCPUs.", "Together these used 54 vCPU-hours."]}}